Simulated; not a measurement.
{"formula": "Sr2InSbS5", "space_group": "Cmc2_1", "property": "phonon spectrum", "method": {"name": "harmonic phonons by finite displacements in r²SCAN+rVV10", "program": "Our DFT code for the forces and phonopy 4.13 for the interpolation, with our own scripts for the force constants and sums", "known_error": "In our tests of r²SCAN, 11 of 136 crystals with a measured structure had an imaginary mode, and in 7 crystals whose lowest mode was at 20i to 73i cm⁻¹, VASP's lay within 9 cm⁻¹ of it."}, "notes": ["The force constants are from frozen waves at 6 distinct wavevectors, on a superlattice that is at least 8 Å across.", "The LO–TO splitting is from Born charges and ε∞ found by perturbation theory in our DFT code with r²SCAN.", "The optical frequencies at Γ are without the shift of the longitudinal modes.", "The zone's boundary is listed only where a wave doubles the cell.", "The dispersion's lines are in the reciprocal axes of the conventional cell, and run from Γ up to the wave that doubles the primitive cell. A point with * is interpolated, which is least sure for the lowest branches, and can make a real mode imaginary. At ζ = 0 the longitudinal modes have their shift for that direction. On a superlattice under 10 Å across, a low mode with * can be off by half or more, as one was in our test of HfVGe.", "A negative frequency is an imaginary one.", "Wavevectors q are in the reciprocal axes of the conventional cell. After ≡ comes the shortest equivalent one.", "The values leave out spin–orbit coupling.", "The remaining notes are on the crystal's structure and ground state.", "The gap in r²SCAN+rVV10 is typically 20 to 30% too narrow, by our tests."], "caution": "Some of these results are doubtful; see the notes after them.", "structure": {"cell": {"a": 4.04, "b": 17.689, "c": 12.366}, "sites": [["Sr", "4a", 0, 0.1104, 0], ["Sr", "4a", 0, 0.1297, 0.377], ["In", "4a", 0, 0.4433, 0.2373], ["Sb", "4a", 0, 0.2195, 0.6628], ["S", "4a", 0, 0.0429, 0.624], ["S", "4a", 0, 0.2806, 0.0179], ["S", "4a", 0, 0.3125, 0.323], ["S", "4a", 0, 0.3585, 0.6849], ["S", "4a", 0, 0.4942, 0.9111]], "relaxed_in": "r²SCAN+rVV10", "starting_structure": "a calculated one from the Alexandria database"}, "values": {"has_imaginary_modes": true, "most_imaginary_frequency_cm-1": -70, "most_imaginary_at": "q = (1/2, 1/2, 1/2)", "highest_frequency_cm-1": 363, "optical_frequencies_at_gamma_cm-1": [-64, -34, 49, 62, 66, 68, 70, 71, 72, 79, 83, 83, 85, 93, 94, 95, 99, 102, 106, 112, 120, 127, 142, 152, 154, 163, 167, 169, 170, 177, 178, 179, 185, 205, 207, 210, 216, 232, 235, 246, 256, 275, 280, 286, 290, 310, 311, 312, 313, 341, 360], "highest_longitudinal_frequency_at_gamma_cm-1": 362, "frequencies_at_zone_boundary_cm-1": {"q = (1/2, 1/2, 1/2)": [-70, -70, 71, 71, 76, 76, 78, 78, 82, 82, 85, 85, 92, 92, 96, 96, 101, 101, 113, 113, 128, 128, 134, 134, 146, 146, 154, 154, 158, 158, 181, 181, 183, 183, 206, 206, 210, 210, 214, 214, 221, 221, 230, 230, 268, 268, 291, 291, 300, 300, 326, 326, 350, 350], "q = (1/2, 1/2, 0)": [-69, -68, 70, 70, 73, 74, 77, 78, 80, 82, 85, 90, 91, 95, 97, 97, 99, 100, 116, 120, 127, 127, 131, 133, 142, 144, 151, 153, 160, 160, 181, 182, 184, 184, 206, 207, 210, 211, 213, 215, 218, 222, 228, 232, 268, 270, 291, 291, 299, 300, 322, 333, 339, 356], "q = (1, 0, 0) ≡ (0, 1, 0)": [-66, -31, 37, 43, 45, 46, 47, 58, 66, 72, 72, 73, 73, 80, 82, 89, 91, 92, 98, 105, 107, 109, 112, 114, 125, 143, 160, 160, 163, 166, 177, 177, 179, 179, 181, 192, 207, 209, 216, 219, 239, 245, 246, 255, 278, 281, 292, 294, 311, 313, 315, 334, 341, 363], "q = (0, 0, 1/2)": [-46, -46, 31, 31, 43, 43, 53, 53, 70, 70, 72, 72, 78, 78, 87, 87, 91, 91, 95, 95, 108, 108, 118, 118, 139, 139, 153, 153, 165, 165, 169, 169, 179, 179, 189, 189, 212, 212, 215, 215, 237, 237, 254, 254, 279, 279, 294, 294, 310, 310, 312, 312, 356, 356], "q = (1, 0, 1/2) ≡ (0, 1, 1/2)": [-45, -45, 42, 42, 52, 52, 53, 53, 64, 64, 72, 72, 80, 80, 85, 85, 95, 95, 101, 101, 102, 102, 111, 111, 133, 133, 160, 160, 165, 165, 176, 176, 179, 179, 188, 188, 212, 212, 214, 214, 243, 243, 247, 247, 281, 281, 293, 293, 312, 312, 320, 320, 356, 356]}, "dispersion_cm-1": {"(ζ, 0, 0)": {"ζ = 0": [-34, 0, 0, 0, 49, 62, 66, 68, 70, 71, 71, 72, 79, 83, 85, 93, 94, 95, 99, 102, 106, 112, 120, 127, 132, 142, 152, 154, 164, 167, 169, 170, 177, 178, 185, 205, 207, 210, 210, 232, 235, 246, 250, 256, 275, 280, 286, 290, 310, 311, 313, 333, 341, 360], "ζ = 1/2*": [-69, -68, 68, 70, 72, 74, 78, 78, 80, 83, 87, 91, 92, 95, 96, 97, 97, 101, 116, 121, 125, 130, 131, 133, 142, 145, 150, 152, 159, 160, 182, 182, 183, 183, 207, 207, 209, 212, 213, 216, 217, 223, 229, 230, 268, 270, 291, 291, 299, 300, 323, 333, 339, 356], "ζ = 1": [-66, -31, 37, 43, 45, 46, 47, 58, 66, 72, 72, 73, 73, 80, 82, 89, 91, 92, 98, 105, 107, 109, 112, 114, 125, 143, 160, 160, 163, 166, 177, 177, 179, 179, 181, 192, 207, 209, 216, 219, 239, 245, 246, 255, 278, 281, 292, 294, 311, 313, 315, 334, 341, 363]}, "(0, ζ, 0)": {"ζ = 0": [-64, -34, 0, 0, 0, 49, 62, 66, 68, 70, 71, 72, 79, 83, 83, 85, 93, 95, 97, 99, 106, 106, 112, 120, 127, 142, 152, 161, 163, 167, 170, 177, 178, 179, 184, 189, 205, 207, 216, 231, 235, 246, 246, 259, 275, 280, 286, 298, 310, 311, 313, 334, 341, 362], "ζ = 1/2*": [-65, -32, 22, 23, 38, 50, 55, 61, 62, 72, 72, 75, 75, 78, 86, 91, 94, 95, 96, 98, 106, 108, 111, 121, 124, 144, 156, 160, 163, 167, 172, 177, 178, 179, 182, 191, 206, 207, 216, 224, 237, 245, 252, 253, 277, 280, 288, 297, 311, 312, 313, 334, 341, 363], "ζ = 1": [-66, -31, 37, 43, 45, 46, 47, 58, 66, 72, 72, 73, 73, 80, 82, 89, 91, 92, 98, 105, 107, 109, 112, 114, 125, 143, 160, 160, 163, 166, 177, 177, 179, 179, 181, 192, 207, 209, 216, 219, 239, 245, 246, 255, 278, 281, 292, 294, 311, 313, 315, 334, 341, 363]}, "(0, 0, ζ)": {"ζ = 0": [-64, -34, 0, 0, 0, 50, 62, 66, 68, 71, 72, 72, 79, 83, 83, 85, 95, 95, 97, 102, 106, 111, 112, 120, 133, 142, 152, 154, 163, 167, 169, 170, 178, 179, 185, 190, 207, 210, 216, 220, 232, 244, 253, 256, 276, 280, 290, 298, 310, 311, 311, 313, 351, 360], "ζ = 1/4*": [-58, -37, 16, 21, 27, 45, 59, 65, 68, 72, 72, 73, 74, 84, 85, 85, 90, 94, 95, 102, 104, 110, 115, 119, 136, 142, 153, 153, 164, 167, 169, 170, 178, 179, 187, 190, 209, 211, 215, 219, 233, 241, 253, 255, 277, 280, 291, 297, 310, 311, 312, 312, 353, 359], "ζ = 1/2": [-46, -46, 31, 31, 43, 43, 53, 53, 70, 70, 72, 72, 78, 78, 87, 87, 91, 91, 95, 95, 108, 108, 118, 118, 139, 139, 153, 153, 165, 165, 169, 169, 179, 179, 189, 189, 212, 212, 215, 215, 237, 237, 254, 254, 279, 279, 294, 294, 310, 310, 312, 312, 356, 356]}}, "density_of_states": {"bin_width_cm-1": 20, "percent_of_modes": [0, 2, 4, 11, 11, 9, 6, 7, 6, 6, 9, 5, 2, 4, 5, 4, 3, 4, 0], "percent_imaginary": 1.9}, "mean_frequency_cm-1": null, "zero_point_energy_meV_per_atom": null, "vibrational_entropy_J_per_K_mol_atoms": null, "isochoric_heat_capacity_J_per_K_mol_atoms": null}, "ground_state": {"method": "r²SCAN+rVV10", "program": "our DFT code", "energy_above_hull_meV_per_atom": 14, "magnetic_order": "none"}, "notes_on_the_results": {"notes": ["There are imaginary modes at 6 of the 6 wavevectors that were calculated. The lowest calculated mode is 70i cm⁻¹ at q = (1/2, 1/2, 1/2). It has 52% of its kinetic energy on S and 44% on Sb. S moves furthest. So the crystal would distort at 0 K, unless zero-point motion prevents it. Heat can make such a structure stable, which harmonic phonons can't show.", "The sums over the modes don't count as values, since they need every mode to be real. With every imaginary mode, which is 1.9% of all, taken as a real one of the same size, the sums over the zone give a mean frequency of 166 cm⁻¹, a zero-point energy of 30.8 meV per atom, and at 298 K an entropy of 35.4 and a heat capacity of 23.4 J/(K·mol of atoms). The lowest gap in the spectrum runs from 259 to 267 cm⁻¹."]}, "run_times": {"this_property": ["Our DFT code, r²SCAN+rVV10 single point, 145 runs: from 13 s (18 atoms, 80 k-points) to 83 s (36 atoms, 40 k-points) on 16 vCPUs, summing to 87 min.", "Our DFT code, r²SCAN DFPT permittivity and Born charges with their ground state (18 atoms, 40 k-points, further k-points of its own for the field's response): 63 s on 16 vCPUs (AMD EPYC).", "phonopy, phonon spectrum and thermal properties from given force constants (18 atoms): 6 s on 4 vCPUs (AMD EPYC).", "phonopy, phonon density of states from given force constants (18 atoms): 4 s on 4 vCPUs (AMD EPYC).", "phonopy, phonon dispersion from given force constants (18 atoms): 2 s on 4 vCPUs (AMD EPYC).", "Together these used 23 vCPU-hours."]}}